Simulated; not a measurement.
{"formula": "Pr2WN4", "space_group": "Fddd", "property": "relaxed structure and formation energy", "method": {"name": "r²SCAN", "program": "our DFT code", "known_error": "On compounds of trivalent lanthanides with 4f in the core in our tests, it missed measured volumes by 1.5% and five formation enthalpies by 0.1 eV per atom on average. Its competing phases and elements may have used any of our builds. Put on one zero, their energies agreed within 0.13 meV per atom in nine of ten, but about one magnetic run in fifty ended in another state."}, "notes": ["A learned potential took the relaxation's first steps, and DFT finished it. No distortion of lower symmetry was looked for, except any that an order of spins or orbitals brings, so the crystal may be unstable against one.", "The values with spin–orbit coupling rest on a further run, with no atom moved. All the others leave it out. In our tests on six compounds, our DFT code and VASP differed by 0.01 eV per atom on average in the coupling's effect on the formation energy.", "The hull is built from a list of measured and predicted phases of these elements, in the same method. Most of those were relaxed by a learned potential and then loosely by DFT, which in a few left the potential's cell as it was.", "The formation energy is relative to double hcp Pr, bcc W and N₂ molecules.", "Pr is calculated as trivalent, with its 4f electrons held in the core, so their moment and levels are left out. Its PAW file is pslibrary's, regenerated with an added f projector that was set by agreement with VASP.", "Holding 4f in the core leaves false steps in formation energy from one lanthanide to the next. The energy above the hull mostly cancels these steps. A frozen 4f shell overstates the lanthanides' contraction. In our r²SCAN tests against measured cells, insulators' volumes were typically 2% too large with Pr or Nd and 1 to 2% too small with Dy to Tm, against 0.5% too large with Y, La or Lu.", "The gap in r²SCAN is typically 20 to 30% too narrow, by our tests.", "Its values with spin–orbit coupling are our DFT code's without it, plus the changes that VASP finds in r²SCAN, since our DFT code can't add it with our PAW files that hold 4f electrons in the core."], "caution": "Some of these results are doubtful; see the notes after them.", "structure": {"origin_choice": 2, "cell": {"a": 6.737, "b": 10.619, "c": 13.089}, "sites": [["Pr", "16f", 0.125, 0.4349, 0.125], ["W", "8a", 0.125, 0.125, 0.125], ["N", "32h", 0.0332, 0.2617, 0.4476]], "relaxed_in": "r²SCAN", "before_relaxation": {"source": "a calculated one from the Alexandria database", "space_group": "Fddd", "origin_choice": 2, "cell": {"a": 6.771, "b": 10.675, "c": 13.092}, "sites": [["Pr", "16f", 0.125, 0.434, 0.125], ["W", "8a", 0.125, 0.125, 0.125], ["N", "32h", 0.0339, 0.2609, 0.4481]]}}, "values": {"formation_energy_eV_per_atom": -1.316, "energy_above_hull_meV_per_atom": 26, "band_gap_eV": 1.56, "gap_is_direct": false, "least_direct_gap_eV": 1.69, "density_g_per_cm3": 7.4, "volume_Å3_per_atom": 16.72, "magnetic_order_without_4f_moments": "none", "formation_energy_with_spin_orbit_eV_per_atom": -1.301, "band_gap_with_spin_orbit_eV": 1.55, "least_direct_gap_with_spin_orbit_eV": 1.66, "dimensions_of_bonding": 3, "is_polar": false, "nearest_neighbours_Å": {"W–N": 1.87, "Pr–N": 2.47}, "neighbours": {"Pr": "6 N (2 at 2.47, 2 at 2.53 and 2 at 2.62 Å), 5 W (1 at 3.29, 2 at 3.73 and 2 at 3.93 Å) and 5 Pr (2 at 3.60, 2 at 3.93 and 1 at 4.04 Å) [distorted PrN₆ trigonal prism]", "W": "4 N at 1.87 Å and 6 Pr (2 at 3.29 and 4 at 3.73 Å) [WN₄ tetrahedron, angles 100 to 119°]", "N": "1 W at 1.87 Å and 3 Pr (1 at 2.47, 1 at 2.53 and 1 at 2.62 Å)"}, "lowest_mixture_of_other_formulas": [{"formula": "PrWN3", "space_group": "R3c", "share_of_atoms": 0.714, "formation_energy_eV_per_atom": -1.139, "structure_is_by_analogy": true}, {"formula": "PrN", "space_group": "Fm-3m", "share_of_atoms": 0.286, "formation_energy_eV_per_atom": -1.501, "structure_is_from": "the Materials Project"}], "energy_above_that_mixture_meV_per_atom": -74}, "notes_on_the_results": {"notes": ["Through its 6 N, Pr shares edges with 4 Pr and 1 W, and corners with 4 Pr (Pr–N–Pr 130°) and 4 W. Through its 4 N, W shares edges with 2 Pr, and corners with 8 Pr.", "The crystal lies 26 meV per atom above another structure of this formula, one built by analogy with a form of Pr₂CrN₄, in space group P2_1/c. That structure has a formation energy of −1.342 eV per atom and 15.8 Å³ per atom, and is listed with 28 atoms in its primitive cell. On its own mesh of k-points, that structure's gap is 2.2 eV in r²SCAN.", "The relaxed crystal is itself among the listed phases, one from Alexandria.", "No moments survive from a start with parallel spins.", "The band gap is indirect, from a point near k = (0, 0.76, 0) to Γ. The least direct gap lies at Γ. Here k is in the reciprocal axes of the conventional cell.", "In VASP's r²SCAN, the gap with spin–orbit coupling is 1.57 eV, against 1.57 eV without it."]}, "run_times": {"relaxation_and_ground_state": ["The learned potential PET-OMat, first guess at the structure, which DFT may not use (14 atoms): 13 s on 4 vCPUs (AMD EPYC).", "Our DFT code, r²SCAN single point, 2 runs (14 atoms): 12 s (189 k-points) and 13 s (45 k-points, spin-polarised) on 4 vCPUs (Intel Xeon 6975P-C).", "Our DFT code, r²SCAN relaxation (14 atoms, 45 k-points, 6 steps): 18 s on 4 vCPUs (Intel Xeon Platinum 8259CL).", "Our DFT code, r²SCAN single point with band energies, 2 runs (14 atoms, 45 k-points): 5 s (bands at 12 k-points) and 13 s (bands at 73 k-points) on 4 vCPUs (AMD EPYC 9R45)."]}}